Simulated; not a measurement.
{"material": "amorphous SiO₂/largely crystalline HfO₂ with an oxide layer of 50% Ce and 50% Zr", "family": "dipole layers between amorphous silica and largely crystalline hafnia", "design": {"dopant": "Ce", "codopant": "Zr", "share": 50}, "added_cations_1e14_per_cm2": {"Ce": 3.63, "Zr": 3.63}, "method": "Learned potentials made this structure. NEP89 quenched the two films, and PET-MAD relaxed them, and then, with every mass set to 25 u, melted the middle of the stack at 5000 K, held it at 3200 K for 4.5 ps, cooled it to 1400 K in 9 ps and then to 100 K, and relaxed it. r²SCAN at 500 eV (PAW, Γ point, dipole correction) then relaxed it for up to 12 steps, towards 0.12 eV/Å. Atoms tagged 0 stayed where the potentials put them, and those tagged 2 moved as one body. The undoped stacks' and crystalline oxides' values were calculated beforehand in the DFT code, with the same PAW files. A threshold shift is the vacuum step of a blank, which is the same stack with a layer of HfO₂, less this stack's.", "check_against_measurements": "This method missed its check: for six elements, differences between mean shifts were 0.32 V off, where 0.25 was allowed and predicting no change gives 0.44. That supports a large change's direction, and not its size. The other quantities are unchecked. No measured shift was compared for Ce. No measured shift was compared for Zr.", "limits": "There is no silicon channel, gate metal or fixed charge, and the layer was put at the interface by hand. The potentials have no explicit long-range electrostatics. PET-MAD's energies favour large dipoles more than r²SCAN's do, so it probably exaggerates differences between layers. The slab's free faces can set its gap. The melt's height is fixed by an assumed volume for each oxide, which the added thickness mostly repeats.", "note": "This is one small glass. Its step scatters from glass to glass by 0.6 to 1.2 V, depending on the layer, so only the mean of many is a prediction. A state's shares are as the DFT code divides it among the atoms, and another division would give other shares.", "zero_of_the_shifts": "The blank only adds HfO₂ to HfO₂, which should shift nothing, yet its vacuum step lies 0.26 ± 0.05 V from that of the stack with no layer, for an unknown cause. So the zero of these shifts is unsure by about that much, and those from the blank were mostly more negative than the measured ones.", "threshold_shift_of_all_cells_V": {"mean": -0.404, "standard_error": 0.06, "cells": 124, "mean_from_the_stack_with_no_layer": -0.144}, "r2SCAN": {"vacuum_step_hafnia_less_silica_eV": -0.971, "slab_gap_eV": 1.59, "highest_filled_state_shares": {"O": 0.95, "Si": 0.0, "Hf": 0.04, "Ce": 0.0, "Zr": 0.01}, "lowest_empty_state_shares": {"O": 0.06, "Si": 0.0, "Hf": 0.0, "Ce": 0.93, "Zr": 0.0}, "threshold_shift_V": -0.669, "largest_force_left_eV_per_angstrom": 0.077, "dopants": {"Ce": {"effective_coordination_number": 5.39, "oxygen_bond_angstrom": 2.247, "share_of_its_oxygens_on_Si": 0.29, "share_of_its_oxygens_on_Hf": 0.41}, "Zr": {"effective_coordination_number": 4.92, "oxygen_bond_angstrom": 2.073, "share_of_its_oxygens_on_Si": 0.21, "share_of_its_oxygens_on_Hf": 0.58}}, "Si_O_Si_bridges": 43, "oxygens_on_one_Si": 10, "O_O_bonds": 0}, "HSE06_on_that_structure": {"vacuum_step_hafnia_less_silica_eV": -1.045, "slab_gap_eV": 2.96}, "structure_from_the_learned_potentials": {"cell_angstrom": [10.5, 10.5, 29.0], "elements": "O O Si O Si O Si O O O O Si O Si O O Si O O O O O O Si O O O O Si O O O Si Si Si O O Si O O Si O Si O O Si Si O O Si O Si Si O Si Si O O O O O O O O O O O Si O O Si Si O O Hf Hf O O O Hf Hf O O O O Hf Hf O Hf O Hf Hf O O O O O O O Hf Hf O O O O O O O O O Hf Hf O O O Hf Hf O O Hf O Hf O O O O Hf O Hf Hf O Hf Hf O O O O O Hf O Hf O O O O Ce Ce O Ce O O Zr O Ce O O O Zr O O O O Zr O O O O Zr", "tags": "000011001110110101010000001100001000010110110011101011110100011001001010111221221112122122212111212211112111122112121222212221112221122212121221111111111111111111111111", "positions_angstrom": [[2.664, 7.051, 7.342], [5.564, 3.476, 7.814], [6.219, 0.589, 6.844], [2.446, 10.055, 8.754], [5.443, 3.95, 11.575], [4.088, 0.442, 12.832], [6.163, 3.412, 6.313], [1.375, 8.033, 5.31], [7.544, 9.856, 10.059], [4.962, 8.294, 11.597], [9.552, 9.682, 11.733], [8.824, 4.387, 7.131], [6.522, 6.691, 9.817], [8.446, 2.783, 11.524], [7.292, 1.156, 7.956], [1.539, 4.095, 12.304], [5.41, 6.345, 5.82], [3.95, 7.029, 9.727], [6.736, 7.254, 5.51], [1.15, 6.768, 14.835], [0.376, 8.959, 7.561], [8.032, 5.595, 7.811], [9.531, 3.603, 8.372], [0.558, 3.048, 8.394], [3.46, 4.846, 8.392], [6.916, 9.828, 6.109], [7.02, 3.558, 11.645], [8.381, 1.918, 10.152], [0.179, 8.973, 5.963], [4.008, 6.889, 5.126], [3.392, 2.081, 8.414], [5.607, 4.732, 5.496], [0.611, 4.282, 11.006], [7.649, 8.38, 6.301], [3.836, 6.4, 8.269], [9.908, 4.815, 5.991], [5.872, 1.86, 5.847], [8.414, 8.803, 10.982], [5.21, 6.528, 7.418], [1.017, 8.514, 10.24], [1.934, 7.902, 13.997], [7.77, 8.082, 7.912], [5.226, 6.928, 10.79], [8.928, 7.533, 9.974], [9.162, 8.438, 5.664], [3.307, 0.58, 7.792], [7.842, 6.851, 8.913], [1.296, 9.368, 13.746], [1.529, 0.794, 12.063], [0.934, 4.253, 5.885], [4.675, 3.223, 12.772], [4.21, 3.451, 8.678], [8.278, 0.594, 9.26], [6.774, 9.548, 16.513], [0.751, 9.584, 8.983], [8.761, 7.433, 13.296], [0.987, 2.714, 5.264], [4.706, 3.41, 10.217], [1.383, 4.032, 7.415], [1.86, 5.415, 5.252], [4.829, 0.07, 7.54], [1.1, 3.182, 9.893], [9.88, 0.0, 9.198], [2.594, 0.757, 6.336], [7.766, 3.491, 6.332], [9.561, 4.0, 11.387], [0.278, 0.039, 5.456], [2.464, 6.873, 5.722], [5.2, 5.565, 11.666], [0.528, 1.597, 7.645], [0.771, 7.217, 11.287], [1.073, 1.298, 6.115], [3.489, 8.217, 14.427], [6.077, 6.607, 15.847], [8.783, 5.2, 19.678], [2.362, 8.8, 23.454], [0.892, 8.803, 22.06], [7.466, 0.243, 20.025], [8.862, 8.812, 21.853], [2.364, 1.798, 23.453], [8.734, 9.153, 16.158], [9.488, 7.095, 20.134], [0.796, 2.218, 14.243], [1.216, 0.052, 23.874], [10.128, 5.184, 18.266], [2.363, 5.296, 23.451], [10.28, 3.55, 22.338], [9.032, 7.174, 16.665], [7.617, 5.302, 23.438], [3.661, 7.049, 23.823], [5.026, 7.051, 22.348], [3.62, 1.9, 19.587], [3.66, 0.05, 23.829], [10.116, 3.498, 20.198], [2.063, 7.411, 12.339], [4.954, 3.526, 20.216], [8.863, 1.801, 21.856], [7.649, 1.608, 17.905], [0.895, 5.299, 22.055], [5.024, 0.051, 22.35], [3.724, 5.158, 19.764], [10.261, 1.954, 17.982], [4.728, 10.485, 20.163], [3.272, 6.659, 16.624], [3.609, 8.805, 21.868], [7.042, 3.57, 16.373], [2.722, 2.857, 17.733], [4.75, 4.718, 17.996], [9.123, 9.711, 18.119], [6.138, 8.802, 22.054], [5.027, 3.55, 22.347], [7.783, 5.601, 16.115], [2.153, 5.517, 18.635], [6.14, 1.799, 22.061], [4.332, 7.075, 20.138], [10.282, 7.051, 22.336], [3.502, 8.894, 19.637], [8.913, 7.054, 23.806], [6.47, 0.049, 23.872], [7.615, 8.802, 23.439], [8.866, 5.303, 21.853], [6.325, 3.439, 18.291], [1.216, 3.551, 23.874], [8.912, 0.054, 23.816], [3.612, 1.798, 21.867], [7.424, 5.366, 18.22], [1.02, 3.7, 18.6], [10.152, 0.055, 20.2], [7.618, 1.8, 23.444], [10.278, 0.054, 22.341], [3.66, 3.546, 23.823], [8.459, 8.874, 19.833], [8.815, 1.711, 19.692], [6.14, 5.302, 22.053], [6.471, 3.554, 23.869], [1.219, 7.048, 23.869], [6.751, 8.486, 19.103], [8.911, 3.552, 23.809], [0.674, 10.151, 18.388], [3.612, 5.297, 21.867], [6.19, 10.324, 18.365], [0.894, 1.802, 22.058], [6.472, 7.053, 23.867], [2.362, 3.477, 20.128], [7.639, 3.387, 19.83], [0.6, 4.387, 14.408], [2.836, 2.284, 13.131], [10.088, 7.038, 12.38], [0.838, 6.937, 17.225], [2.358, 0.381, 19.188], [1.218, 4.639, 16.521], [10.299, 0.328, 13.249], [9.214, 0.594, 15.355], [3.185, 9.547, 11.844], [7.669, 7.966, 12.18], [8.931, 1.813, 12.712], [0.838, 5.816, 10.463], [8.822, 2.245, 16.356], [9.099, 8.741, 14.213], [5.143, 1.7, 18.243], [2.915, 3.934, 14.722], [0.542, 9.085, 16.668], [4.674, 7.923, 16.102], [1.598, 8.433, 18.996], [9.328, 4.047, 15.609], [4.408, 9.118, 17.828], [8.359, 6.156, 14.174], [3.246, 4.524, 16.575]]}, "structure_after_r2SCAN": {"cell_angstrom": [10.5, 10.5, 29.0], "elements": "O O Si O Si O Si O O O O Si O Si O O Si O O O O O O Si O O O O Si O O O Si Si Si O O Si O O Si O Si O O Si Si O O Si O Si Si O Si Si O O O O O O O O O O O Si O O Si Si O O Hf Hf O O O Hf Hf O O O O Hf Hf O Hf O Hf Hf O O O O O O O Hf Hf O O O O O O O O O Hf Hf O O O Hf Hf O O Hf O Hf O O O O Hf O Hf Hf O Hf Hf O O O O O Hf O Hf O O O O Ce Ce O Ce O O Zr O Ce O O O Zr O O O O Zr O O O O Zr", "tags": "000011001110110101010000001100001000010110110011101011110100011001001010111221221112122122212111212211112111122112121222212221112221122212121221111111111111111111111111", "positions_angstrom": [[2.664, 7.051, 7.342], [5.564, 3.476, 7.814], [6.219, 0.589, 6.844], [2.446, 10.055, 8.754], [5.426, 3.96, 11.57], [4.01, 0.411, 13.014], [6.163, 3.412, 6.313], [1.375, 8.033, 5.31], [7.518, 9.832, 10.042], [4.967, 8.294, 11.595], [9.461, 9.654, 11.772], [8.824, 4.387, 7.131], [6.512, 6.676, 9.793], [8.426, 2.82, 11.475], [7.292, 1.156, 7.956], [1.452, 4.091, 12.286], [5.41, 6.345, 5.82], [3.951, 7.04, 9.723], [6.736, 7.254, 5.51], [0.994, 6.688, 14.743], [0.376, 8.959, 7.561], [8.032, 5.595, 7.811], [9.531, 3.603, 8.372], [0.558, 3.048, 8.394], [3.46, 4.846, 8.392], [6.916, 9.828, 6.109], [7.004, 3.587, 11.596], [8.361, 1.9, 10.146], [0.179, 8.973, 5.963], [4.008, 6.889, 5.126], [3.392, 2.081, 8.414], [5.607, 4.732, 5.496], [0.589, 4.295, 10.946], [7.649, 8.38, 6.301], [3.836, 6.4, 8.269], [9.908, 4.815, 5.991], [5.872, 1.86, 5.847], [8.377, 8.768, 10.969], [5.21, 6.528, 7.418], [0.979, 8.509, 10.213], [1.768, 7.854, 13.948], [7.77, 8.082, 7.912], [5.229, 6.93, 10.779], [8.938, 7.527, 9.941], [9.162, 8.438, 5.664], [3.307, 0.58, 7.792], [7.835, 6.844, 8.902], [1.104, 9.317, 13.769], [1.55, 0.714, 12.001], [0.934, 4.253, 5.885], [4.69, 3.229, 12.784], [4.21, 3.451, 8.678], [8.268, 0.574, 9.258], [6.483, 9.324, 16.356], [0.752, 9.594, 8.976], [8.662, 7.185, 13.173], [0.987, 2.714, 5.264], [4.679, 3.398, 10.225], [1.383, 4.032, 7.415], [1.86, 5.415, 5.252], [4.829, 0.07, 7.54], [1.107, 3.158, 9.889], [9.872, -0.001, 9.206], [2.594, 0.757, 6.336], [7.766, 3.491, 6.332], [9.524, 4.047, 11.282], [0.278, 0.039, 5.456], [2.464, 6.873, 5.722], [5.179, 5.572, 11.658], [0.528, 1.597, 7.645], [0.718, 7.195, 11.212], [1.073, 1.298, 6.115], [3.333, 8.179, 14.347], [5.92, 6.434, 15.634], [8.538, 5.017, 19.529], [2.06, 8.628, 23.308], [0.589, 8.631, 21.914], [7.194, 0.064, 19.878], [8.56, 8.639, 21.707], [2.062, 1.626, 23.307], [8.489, 8.959, 16.017], [9.207, 6.918, 19.988], [0.731, 2.115, 14.161], [0.914, -0.121, 23.729], [9.925, 5.043, 18.162], [2.061, 5.124, 23.305], [9.978, 3.377, 22.192], [8.809, 6.966, 16.534], [7.314, 5.129, 23.292], [3.359, 6.876, 23.678], [4.724, 6.878, 22.202], [3.354, 1.74, 19.434], [3.358, -0.123, 23.683], [9.842, 3.318, 20.042], [1.97, 7.408, 12.298], [4.684, 3.351, 20.064], [8.561, 1.628, 21.71], [7.395, 1.405, 17.748], [0.592, 5.126, 21.909], [4.722, -0.122, 22.205], [3.48, 4.994, 19.63], [10.013, 1.759, 17.833], [4.457, 10.325, 20.016], [3.12, 6.575, 16.499], [3.306, 8.632, 21.722], [6.793, 3.374, 16.199], [2.481, 2.726, 17.585], [4.538, 4.578, 17.863], [8.862, 9.495, 17.985], [5.836, 8.629, 21.909], [4.725, 3.377, 22.202], [7.578, 5.386, 15.959], [1.959, 5.338, 18.441], [5.838, 1.626, 21.915], [4.057, 6.912, 19.995], [9.979, 6.878, 22.191], [3.237, 8.733, 19.496], [8.611, 6.881, 23.66], [6.168, -0.124, 23.727], [7.313, 8.629, 23.294], [8.564, 5.13, 21.707], [6.075, 3.254, 18.121], [0.914, 3.378, 23.729], [8.609, -0.119, 23.67], [3.31, 1.625, 21.721], [7.217, 5.164, 18.033], [0.774, 3.524, 18.451], [9.878, -0.113, 20.052], [7.316, 1.627, 23.298], [9.976, -0.119, 22.195], [3.358, 3.374, 23.678], [8.171, 8.687, 19.692], [8.543, 1.537, 19.552], [5.838, 5.129, 21.908], [6.169, 3.382, 23.723], [0.916, 6.875, 23.723], [6.468, 8.305, 18.95], [8.609, 3.38, 23.663], [0.403, 10.012, 18.259], [3.31, 5.124, 21.722], [5.92, 10.161, 18.236], [0.592, 1.629, 21.913], [6.17, 6.88, 23.722], [2.084, 3.317, 19.986], [7.371, 3.206, 19.659], [0.34, 4.317, 14.294], [2.813, 2.301, 13.108], [10.033, 6.912, 12.283], [0.586, 6.807, 17.118], [2.098, 0.22, 19.036], [0.976, 4.549, 16.352], [10.311, 0.377, 13.187], [9.022, 0.394, 15.194], [3.197, 9.511, 11.94], [7.608, 7.816, 12.07], [8.938, 1.917, 12.7], [0.858, 5.806, 10.371], [8.56, 2.032, 16.198], [8.881, 8.409, 14.181], [4.885, 1.534, 18.092], [2.746, 3.894, 14.627], [0.268, 8.925, 16.542], [4.571, 7.817, 15.981], [1.335, 8.272, 18.846], [9.147, 3.828, 15.563], [4.16, 8.978, 17.702], [8.338, 5.827, 13.983], [3.022, 4.479, 16.489]]}, "run_times": ["melt and quench of 2 cells with the learned potential PET-MAD, 64 runs (168 atoms): 3,961 to 6,236 s each on 4 vCPUs (AMD EPYC, Intel Xeon).", "r²SCAN relaxation, 126 runs (168 atoms): 419 to 7,261 s each on 16 vCPUs (AMD EPYC, Intel Xeon).", "HSE06 single point, 4 runs (168 atoms): 572 to 2,660 s each on 16 vCPUs (AMD EPYC, Intel Xeon).", "r²SCAN relaxation, with no result as it passed its time limit: 21,604 s on 16 vCPUs (AMD EPYC)."]}